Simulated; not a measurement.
{"formula": "Ba8Ag2As", "space_group": "Cm", "property": "magnetic ground state among collinear orders", "method": {"name": "r²SCAN", "program": "dft", "known_error": "On metals with no moment on V to Ni or in an f shell in our tests, it told rightly whether a magnet has a net moment or is an antiferromagnet in 4 of 7, gave moments to 7 of 18 that have no magnetic order, and made weak magnets' moments several times too large. Its competing phases and elements may have used any of our builds. Put on one zero, their energies agreed within 0.13 meV per atom in nine of ten, but about one magnetic run in fifty ended in another state."}, "notes": ["The moments are spins alone, and a site's is that within a sphere whose radius is about 0.4 of its atom's shortest bond.", "A label such as Ba1 counts that element's sites, in the structure's order.", "r²SCAN can give a metal moments that are too large, or that the real one lacks, and can choose the wrong order."], "caution": "Some of these results are doubtful; see the notes after them.", "structure": {"cell": {"a": 10.121, "b": 14.399, "c": 7.837, "beta": 108.15}, "sites": [["Ba", "2a", 0, 0, 0], ["Ba", "2a", 0.2888, 0, 0.604], ["Ba", "4b", 0.1386, 0.3105, 0.7856], ["Ba", "4b", 0.3425, 0.3679, 0.4233], ["Ba", "4b", 0.4323, 0.1354, 0.1966], ["Ag", "4b", 0.1425, 0.1783, 0.3179], ["As", "2a", 0.6153, 0, 0.5408]], "relaxed_in": "r²SCAN", "starting_structure": "a calculated one from the Alexandria database"}, "values": {"magnetic_order": "ferromagnetic", "kind_of_order_is_decided_in_this_method": false, "net_moment_μB_per_formula_unit": 0.6, "magnetisation_T": 0.013, "site_moments_μB": {"Ba1": 0.04, "Ba3": 0.04}, "spin_polarisation_at_fermi_level_percent": -13, "list_of_orders": [{"order": "parallel spins", "energy_meV_per_magnetic_atom": 0}, {"order": "no moments", "energy_meV_per_magnetic_atom": 97}]}, "ground_state": {"method": "r²SCAN", "program": "dft", "energy_above_hull_meV_per_atom": 69}, "notes_on_the_results": {"notes": ["By their coarse meshes of k-points, the list's energies can be several meV off.", "The polarisation is averaged over about 0.1 eV, and is negative since it favours the minority spin.", "The magnetic order is undecided, since no order with opposed spins was tried. The values are for parallel spins.", "This is the lowest state found from two collinear starts. The list's distances and energies, per Ag, are from rougher runs with fewer k-points, on the structure relaxed from parallel spins. With the two compared states relaxed and with the full k-points, the best other state lies 87 meV per Ag higher. Most of the moment lies outside the spheres of the atoms that count as magnetic, so these energies aren't couplings between those atoms' spins."]}}